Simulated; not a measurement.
{"formula": "Ga3Al2P3S3", "space_group": "Pmm2", "property": "point defect", "of": {"defect": "Mg on Ga's site", "site": ["Ga", "2h", 0.5, 0.1678, 0.492]}, "method": {"name": "HSE06 supercell at one k-point, with the atoms held where r²SCAN left them after a search in PBEsol, and corrected for its size", "program": "VASP 6.6.1, with our DFT code for the band gap and the permittivities, and pydefect 0.10.1 for the correction"}, "notes": ["Charges from +1 to −1 were calculated, in a supercell of 66 atoms whose images lie 10.8 Å apart. There, at one mean-value k-point, away from Γ, VASP relaxed nine defect structures with PBEsol, and then, with r²SCAN, the best at each charge that the defect held. A relaxation stops, often at its first step in the second functional, once it is predicted to gain under 4 meV more in the first or 8 meV in the second, and that gain is counted. One that runs out of steps may have up to 50 meV left. The size correction (after Kumagai and Oba) uses a static permittivity of 8.6 to 10.1 by axis. Of two sites it is on the one that is lowest at a charge of −1, by 0.33 eV in PBEsol. Its other charges were started only there, and on another site its levels may differ.", "The remaining notes are on the crystal's structure and ground state.", "The gap in r²SCAN is typically 20 to 30% too narrow, by our tests."], "caution": "Some of these results are doubtful; see the notes after them.", "values": {"stable_charges": null, "transition_levels": null}, "structure": {"cell": {"a": 3.784, "b": 11.364, "c": 5.423}, "sites": [["Ga", "1a", 0, 0, 0], ["Ga", "2h", 0.5, 0.1678, 0.492], ["Al", "2g", 0, 0.344, 0.9824], ["P", "1c", 0.5, 0, 0.7445], ["P", "2g", 0, 0.1737, 0.2393], ["S", "1b", 0, 0.5, 0.2175], ["S", "2h", 0.5, 0.3362, 0.7348]], "relaxed_in": "r²SCAN", "starting_structure": "a calculated one, made by putting other elements into a structure from the Materials Project or the Crystallography Open Database and relaxing it with the learned potential PET-OMat"}, "ground_state": {"method": "r²SCAN", "program": "our DFT code", "energy_above_hull_meV_per_atom": 37, "magnetic_order": "none"}, "notes_on_the_results": {"notes": ["VASP then ran HSE06 on two of the defect's structures and on the perfect cell, with the atoms held. Those are the states that were stable in r²SCAN or might become so, and the hybrid hasn't tested any other charge. The valence-band top is the perfect cell's highest level, moved by r²SCAN's step from its k-point to the true top, and the gap of 2.7 eV is HSE06's by our DFT code.", "Its levels in HSE06 aren't settled, since not every run finished soundly.", "Counting from the valence-band top, the study from r²SCAN's energies, in the same gap, has (0/−1) shallow, about 0.14 eV from the valence-band top by a hydrogen-like model.", "These further numbers aren't settled. HSE06 has only a state at a charge of −1, and so no level."], "on_the_method": {"known_error": "Only two deep acceptors' levels were checked, which were 0.06 and 0.13 eV deeper than measured."}}, "run_times": {"this_property": ["Our DFT code, r²SCAN single point (11 atoms, 40 k-points): 10 s on 4 vCPUs (Intel Xeon).", "Our DFT code, HSE06 single point with band energies (11 atoms, 36 k-points, bands at 4 k-points): 73 s on 16 vCPUs (Intel Xeon).", "Our DFT code, r²SCAN single point with band energies (11 atoms, 96 k-points, bands at 4 k-points): 18 s on 4 vCPUs (Intel Xeon).", "Our DFT code, r²SCAN DFPT Γ-point phonons, permittivity and Born charges with their ground state (11 atoms, 64 k-points, further k-points of its own for the field's response): 59 s on 16 vCPUs (Intel Xeon).", "pydefect, finite-size charge corrections, 9 runs: 2 to 3 s each on 4 vCPUs (AMD EPYC), summing to 22 s.", "Its runs, timed or not, include those on the perfect crystal, and the semilocal search for the defect's structures."]}}